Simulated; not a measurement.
{"formula": "Ag3Au5", "space_group": "Pmm2", "property": "Mössbauer parameters", "of": {"nucleus": "197Au"}, "method": {"name": "r²SCAN", "program": "dft", "known_error": "Those of linear gold(I) were 11 to 38% too small, and those of square-planar gold(III) up to 1.9 mm/s off, most of all where the measured one is near zero."}, "notes": ["Spin–orbit coupling is left out, which can move the gradients at and beside Au. In our tests it moved some heavy elements' by next to nothing, and Bi's in Bi₂Se₃ by over half.", "Where the asymmetry is near 1, the signs and Vzz's axis say little."], "caution": "Some of these results are doubtful; see the notes after them.", "values": {"sites": {"Au1": {"isomer_shift_mm_per_s": null, "quadrupole_splitting_mm_per_s": -0.36, "Vzz_1e21_V_per_m2": -2.93, "asymmetry": 0.97, "Vzz_axis": "along b (towards a neighbouring Au)"}, "Au2": {"isomer_shift_mm_per_s": null, "quadrupole_splitting_mm_per_s": 0.49, "Vzz_1e21_V_per_m2": 4.66, "asymmetry": 0.09, "Vzz_axis": "along a"}, "Au3": {"isomer_shift_mm_per_s": null, "quadrupole_splitting_mm_per_s": 0.41, "Vzz_1e21_V_per_m2": 3.41, "asymmetry": 0.91, "Vzz_axis": "along b (towards a neighbouring Ag)"}, "Au4": {"isomer_shift_mm_per_s": null, "quadrupole_splitting_mm_per_s": -0.42, "Vzz_1e21_V_per_m2": -3.6, "asymmetry": 0.82, "Vzz_axis": "at 14° to its shortest bond (to Au)"}}}, "structure": {"cell": {"a": 4.139, "b": 5.795, "c": 5.807}, "sites": [["Ag", "1a", 0, 0, 0], ["Ag", "2h", 0.5, 0.2495, 0.2495], ["Au", "1a", 0, 0, 0.4971], ["Au", "1b", 0, 0.5, 0.4961], ["Au", "1b", 0, 0.5, 1.0001], ["Au", "2h", 0.5, 0.2488, 0.7514]], "relaxed_in": "r²SCAN", "starting_structure": "a calculated one from the Alexandria database"}, "ground_state": {"method": "r²SCAN", "program": "dft", "energy_above_hull_meV_per_atom": 9, "magnetic_order": "none"}, "notes_on_the_results": {"notes": ["The parameters are for atoms at rest. Velocities are for the γ ray of 77.3 keV. The splitting has the sign of eQVzz, for the ground level's tabulated quadrupole moment Q of +547 mb (Stone, IAEA, INDC(NDS)-0833, 2021). A site's number counts its element's sites in the structure's order.", "At Au1 the isomer shift comes out as +0.27 mm/s.", "At Au1, a coarser mesh of k-points changes the quadrupole splitting by 0.02 mm/s.", "At Au2 the isomer shift comes out as −0.07 mm/s.", "At Au2, a coarser mesh of k-points changes the quadrupole splitting by 0.03 mm/s.", "At Au3 the isomer shift comes out as +0.23 mm/s.", "At Au3, a coarser mesh of k-points changes the quadrupole splitting by 0.02 mm/s.", "At Au4 the isomer shift comes out as −0.04 mm/s.", "At Au4, a coarser mesh of k-points changes the quadrupole splitting by 0.02 mm/s.", "By Löwdin's projections in the DFT code, Au2's d orbitals hold 9.79 electrons, and dxy + dx²−y² − (dxz + dyz)/2 − dz² is −0.01, with z along the axis of Vzz; Au3's d orbitals hold 9.79 electrons, and dxy + dx²−y² − (dxz + dyz)/2 − dz² is −0.01, with z along the axis of Vzz; Au4's d orbitals hold 9.79 electrons, and dxy + dx²−y² − (dxz + dyz)/2 − dz² is +0.01, with z along the axis of Vzz. These counts move charge from anions to cations, so they compare only between sites with like neighbours, and to about 0.03 electron. A positive imbalance makes Vzz more positive, but uneven p orbitals, which aren't counted, often outweigh it.", "The isomer shift is against a source in Pt, from the density at the nucleus by a straight line that is fitted to the measured shifts of 12 sites. It misses those by nearly a fifth of their range, so the shift isn't given as a value.", "The remaining notes are on the crystal's structure and ground state.", "Another structure of this formula, one from Alexandria in space group Cmmm, lies 9 meV per atom below the crystal."]}, "run_times": {"this_property": ["r²SCAN single point with electric field gradients (8 atoms, 2,800 k-points): 6.5 min on 4 vCPUs (Intel Xeon).", "r²SCAN single point with electric field gradients on a coarser k-mesh as a check (8 atoms, 1,280 k-points): 64 s on 4 vCPUs (Intel Xeon).", "r²SCAN single point (8 atoms, 576 k-points): 68 s on 4 vCPUs (Intel Xeon).", "Together these used 35 vCPU-minutes."]}}